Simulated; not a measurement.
{"formula": "YMnGa6", "space_group": "P4/mmm", "property": "magnetic moments under pressure", "method": {"name": "r²SCAN, from cells of slightly less and more volume with the shape and atoms relaxed, at 0 K", "program": "dft", "known_error": "In our tests of r²SCAN on three strongly magnetic metals, the net moment's fall with pressure was within 12% of the measured one in two of them, but three times too small in YFe₂, and in 29 crystals whose d ln m/d ln V was 1 or more, another meta-GGA found no magnetic order in half, and typically differed by a factor of two in the rest."}, "notes": ["The remaining notes are on the crystal's structure and ground state.", "r²SCAN can give a metal moments that are too large, or that the real one lacks, and can choose the wrong order."], "values": {"log_moment_slope_with_log_volume": 1.1, "hydrostatic_bulk_modulus_GPa": 80.2}, "structure": {"cell": {"a": 4.028, "c": 8.9}, "sites": [["Y", "1a", 0, 0, 0], ["Mn", "1b", 0, 0, 0.5], ["Ga", "2h", 0.5, 0.5, 0.136], ["Ga", "4i", 0, 0.5, 0.3183]], "relaxed_in": "r²SCAN", "starting_structure": "a guess, made by putting other elements into a known structure and scaling its cell"}, "ground_state": {"method": "r²SCAN", "program": "dft", "energy_above_hull_meV_per_atom": 57, "magnetic_order": "antiferromagnetic"}, "notes_on_the_results": {"notes": ["With 2% less and more volume (steps of 0.02 in ln V), and the shape and atoms relaxed, in the same magnetic order, the pressure changes by +1.69 and −1.52 GPa, which is a bulk modulus of 80.2 GPa. Each 1% of volume changes a by 0.34% and c by 0.32%.", "The integral of the spin density's size, which is 0.50 μB per atom, changes by −2.13% when squeezed and by +2.27% when stretched, so d ln m/d ln V is 1.10."]}, "run_times": {"this_property": ["r²SCAN relaxation in a fixed cell, 7 runs (32 atoms, 144 k-points, spin-polarised): from 86 s (2 steps) to 2.2 min (3 steps) on 16 vCPUs (Intel Xeon), summing to 13 min."]}}